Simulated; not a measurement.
{"formula": "Sb2Te2Se", "space_group": "R-3m", "property": "surface energy and band edges", "of": {"face": "(0 0 0 1)", "termination": "Te, with Sb at 1.73 Å beneath it as cut"}, "method": {"name": "r²SCAN+rVV10 on a slab, with HSE06 for the band edges that are marked so", "program": "dft", "known_error": "In our tests on ten faces, ionisation energies were on average 0.4 eV off in HSE06 and 0.8 in r²SCAN, and up to 1.1 and 1.7 too low (MgO), and seven faces' affinities 0.3 and 0.4 eV off on average, and up to 0.9 and 1.2; the surface energy is untested."}, "notes": ["Layers, chains or molecules can stay where the learned potential left them, with forces under the limit, so the outer atoms' moves are unsure.", "The cut breaks no bond between nearest neighbours.", "The slab is bare and stoichiometric. A learned potential (PET-OMat) chose its cut and starting positions, from which r²SCAN+rVV10 relaxed it, with its middle held. A reconstruction may have been missed.", "The remaining notes are on the crystal's structure and ground state.", "The ground state's two gaps alone don't show whether spin–orbit coupling has inverted the bands.", "Without spin–orbit coupling, a narrow gap in r²SCAN+rVV10 of a compound of Sb, Te, Hg or Tl can be too wide as well as too narrow.", "With spin–orbit coupling a gap in r²SCAN+rVV10 is usually too narrow, unless the bands are inverted, so it needn't be nearer the real one than the gap without."], "caution": "Some of these results are doubtful; see the notes after them.", "values": {"surface_energy_J_per_m2": 0.16, "cleavage_energy_meV_per_A2": 19.8, "ionisation_energy_eV": 4.63, "electron_affinity_eV": 4.44, "ionisation_energy_hse06_eV": 4.73, "electron_affinity_hse06_eV": 4.38, "gap_at_face_eV": 0.19, "tensile_surface_stress_averaged_over_directions_N_per_m": 0.1, "outer_atoms_move_out_from_slab_middle_A": {"Te": -0.01}}, "structure": {"cell": {"a": 4.199, "c": 30.501}, "sites": [["Sb", "6c", 0, 0, 0.3919], ["Te", "6c", 0, 0, 0.218], ["Se", "3a", 0, 0, 0]], "relaxed_in": "r²SCAN+rVV10", "starting_structure": "a measured one from the Crystallography Open Database", "slab": {"atoms": 15, "thickness_A": 30.5, "surface_cell": {"a": 4.2, "b": 4.2, "gamma": 120.0}}}, "ground_state": {"method": "r²SCAN+rVV10", "program": "dft", "energy_above_hull_meV_per_atom": 0, "magnetic_order": "none"}, "notes_on_the_results": {"notes": ["The values leave out spin–orbit coupling, which takes the crystal's gap from 0.19 to 0.08 eV, and can move both band edges. If it inverts the bands, the real face may have states that cross the gap.", "The remaining notes are on the crystal's structure and ground state.", "Learned potentials relaxed some other structures of this formula and put them higher, and DFT didn't calculate them, so one may still be lower."]}, "run_times": {"this_property": ["The learned potential PET-OMat, first guess at the structure, which DFT may not use (5 atoms): 11 s on 4 vCPUs (AMD EPYC).", "The learned potential PET-OMat, screening and relaxations of candidate slabs, 3 runs (at most 128 atoms): from 27 s (1 face) to 85 s (14 faces) on 16 vCPUs (Intel Xeon), summing to 2.6 min.", "r²SCAN+rVV10 relaxation in a fixed cell, 6 runs (cell with vacuum): from 24 s (15 atoms, 36 k-points, 2 steps) to 12 min (45 atoms, 12 k-points, 5 steps) on 16 vCPUs (AMD EPYC), summing to 31 min.", "r²SCAN+rVV10 single point, 6 runs: from 10 s (5 atoms, 196 k-points) to 29 s (15 atoms, 49 k-points, cell with vacuum) on 4 vCPUs (AMD EPYC), summing to 1.8 min.", "r²SCAN+rVV10 single point, 6 runs (cell with vacuum): from 62 s (30 atoms, 8 k-points) to 3.9 min (45 atoms, 14 k-points) on 16 vCPUs (AMD EPYC), summing to 11 min.", "r²SCAN+rVV10 single point with band energies, 3 runs (cell with vacuum): from 23 s (15 atoms, 49 k-points, bands at 16 k-points) to 9.5 min (45 atoms, 14 k-points, bands at 26 k-points) on 16 vCPUs (AMD EPYC), summing to 14 min.", "r²SCAN+rVV10 single point with band energies, 2 runs (5 atoms, bands at 1 k-point): 7 s (100 k-points) and 7 s (121 k-points) on 4 vCPUs (AMD EPYC).", "HSE06 single point with band energies, 4 runs (5 atoms, 100 k-points): from 28 s (bands at 3 k-points) to 53 s (bands at 4 k-points) on 16 vCPUs (AMD EPYC), summing to 2.5 min.", "HSE06 single point, 3 runs (cell with vacuum): from 44 s (10 atoms, 16 k-points) to 2.5 h (30 atoms, 8 k-points) on 16 vCPUs (AMD EPYC), summing to 3.3 h.", "Together these used 68 vCPU-hours.", "These runs were for 3 cuts of its faces together."]}}